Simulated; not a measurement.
{"formula": "Sr5In2Bi6", "space_group": "Pbam", "property": "surface energy and work function", "of": {"face": "(1 2 0)", "termination": "half a plane of Sr, with SrBi at 0.90 Å beneath it as cut"}, "method": {"name": "r²SCAN+rVV10 on a slab", "program": "dft", "known_error": "In our r²SCAN tests, work functions were 0.2 eV too low on average and up to 0.7 (37 faces of 16 crystals), and five elements' mean surface energies within 21% of measurement; compounds' are untested."}, "notes": ["The surface stress is rough: in our test on one face of a metal, it went from 0.8 to 1.9 N/m with the mesh and the thickness.", "The cut leaves half of one plane on each side, and a face that ends in a whole plane can have very different values.", "The cut breaks 12.2 Sr–Bi (3.36 to 3.53 Å), 1.4 Sr–Sr (3.93 Å) and 0.7 Bi–Bi (3.07 Å) bonds per nm², for the two new faces together.", "The slab is bare and stoichiometric. A learned potential (PET-OMat) chose its cut and starting positions, from which r²SCAN+rVV10 relaxed it. A reconstruction may have been missed, and no other thickness was tried.", "The values leave out spin–orbit coupling."], "values": {"surface_energy_J_per_m2": 0.52, "work_function_eV": 3.52, "tensile_surface_stress_averaged_over_directions_N_per_m": 0.3, "outer_atoms_move_out_from_slab_middle_A": {"Sr": -0.42}}, "structure": {"cell": {"a": 7.837, "b": 24.669, "c": 4.758}, "sites": [["Sr", "2a", 0, 0, 0], ["Sr", "4g", 0.0355, 0.4112, 0], ["Sr", "4g", 0.2311, 0.2448, 0], ["In", "4h", 0.1807, 0.1208, 0.5], ["Bi", "4g", 0.0386, 0.8642, 0], ["Bi", "4h", 0.0077, 0.6882, 0.5], ["Bi", "4h", 0.1956, 0.5024, 0.5]], "relaxed_in": "r²SCAN+rVV10", "starting_structure": "a calculated one from the Materials Project", "slab": {"atoms": 104, "thickness_A": 13.2, "surface_cell": {"a": 9.52, "b": 29.23, "gamma": 90.0}}}, "ground_state": {"method": "r²SCAN+rVV10", "program": "dft", "energy_above_hull_meV_per_atom": 0, "magnetic_order": "none"}, "notes_on_the_results": {"notes": ["Another cut of this face gives 0.54 J/m², as the mean of its two sides."]}, "run_times": {"this_property": ["The learned potential PET-OMat, first guess at the structure, which DFT may not use (26 atoms): 9 s on 4 vCPUs (AMD EPYC).", "The learned potential PET-OMat, screening and relaxations of candidate slabs, 3 runs (at most 112 atoms): from 60 s (1 face) to 12 min (13 faces) on 16 vCPUs, summing to 15 min.", "r²SCAN+rVV10 relaxation in a fixed cell (52 atoms, 16 k-points, cell with vacuum, 5 steps): 10 s on one H100 GPU.", "r²SCAN+rVV10 relaxation in a fixed cell (104 atoms, 8 k-points, cell with vacuum, 6 steps): 6.0 min on 16 vCPUs (AMD EPYC).", "r²SCAN+rVV10 single point, 3 runs: from 58 s (26 atoms, 240 k-points) to 4.9 min (104 atoms, 12 k-points, cell with vacuum) on 16 vCPUs (AMD EPYC), summing to 8.7 min.", "r²SCAN+rVV10 single point (52 atoms, 120 k-points): 7 s on one H100 GPU.", "r²SCAN+rVV10 relaxation in a fixed cell, 2 runs (cell with vacuum): 97 s (26 atoms, 40 k-points, 5 steps) and 5.2 min (52 atoms, 16 k-points, 6 steps) on 16 vCPUs (Intel Xeon).", "r²SCAN+rVV10 single point, 4 runs: from 62 s (26 atoms, 84 k-points, cell with vacuum) to 2.9 min (52 atoms, 36 k-points, cell with vacuum) on 16 vCPUs, summing to 7.8 min.", "Together these used 12 vCPU-hours and 17 s of an H100.", "These runs were for 4 cuts of its faces together."]}}